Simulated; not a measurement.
{"formula": "In", "space_group": "I4/mmm", "property": "the elastic constants, and the bulk, shear and Young's moduli", "method": {"name": "small strains, starting from the crystal as relaxed in r²SCAN", "program": "our DFT code", "run_in": "r²SCAN", "as_run": ["Our DFT code strained the relaxed crystal, in r²SCAN."], "by_quantity": ["elastic constant C₁₁, elastic constant C₁₂, elastic constant C₁₃, elastic constant C₃₃, elastic constant C₄₄, elastic constant C₆₆: r²SCAN; from a calculation that gave no moduli"], "in_general": "The cell is strained slightly along each independent direction, its atoms are relaxed, and the elastic constants are read from the stresses, in the ground state's own method and magnetic order. The moduli are Hill's means for a dense polycrystal at 0 K. They say how a perfect crystal gives at first, and nothing of when it yields or breaks. Our DFT code, VASP or ABINIT gives the forces and stresses, and our own scripts fit the constants to them. Outside our DFT code they also relax the atoms, and they correct VASP's stress for its cutoff."}, "notes": ["Our DFT code strained the relaxed crystal, in r²SCAN."], "structure": {"cell": {"a": 3.286, "c": 4.871}, "sites": [["In", "2a", 0, 0, 0]], "relaxed_in": "r²SCAN", "starting_structure": "a measured one from the Crystallography Open Database"}, "values": {"bulk_modulus_in_GPa": null, "shear_modulus_in_GPa": null, "Young's_modulus_in_GPa": null}, "notes_on_the_results": {"notes": ["Elastic constants in GPa (atoms relaxed under strains of about 2%, x along a and y in the plane of a and b): C₁₁ = 50.9, C₁₂ = 32.7, C₁₃ = 42.8, C₃₃ = 41.8, C₄₄ = 3.7, C₆₆ = 5.9.", "No moduli are given, since by these constants a strain in the proportions ε₁ = ε₂ = −0.5, ε₃ = 1 lowers the energy. That strain keeps the symmetry, and the relaxation was free to follow it, so the energy is nearly flat along it, or this cell lies between two wells. It doesn't show that the structure type is unstable."], "on_the_method": {"caveats": ["No moduli are given, since by these constants a strain in the proportions ε₁ = ε₂ = −0.5, ε₃ = 1 lowers the energy. That strain keeps the symmetry, and the relaxation was free to follow it, so the energy is nearly flat along it, or this cell lies between two wells. It doesn't show that the structure type is unstable."]}}, "run_times": {"this_calculation": ["Our DFT code, r²SCAN relaxation in a fixed cell for the elastic constants, 4 runs (1 atom, 25×25×25 k-mesh, 1 step): 6 to 22 s each on 16 vCPUs (Intel Xeon), summing to 51 s."]}}